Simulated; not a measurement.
{"series": "Loss of Me from PMeZ2 as a radical, in the gas", "what_changes": "the ligand Z, which stays", "about": "These values are gathered from the members' own records, and the series may have further members that aren't given here. A pair of members is compared in the methods that have both. The methods disagree on it if two put it in opposite orders, each by more than any stated margin, and it's otherwise too close to tell if one is within that margin. Signs are counted likewise. A percentage is null where the mean size is within the margin. Agreement between methods doesn't show that they're right.", "quantities": [{"quantity": "the reaction's enthalpy at 298 K, in kJ/mol", "methods_and_checks": ["Single points, in Gaussian bases, on PBE0-D3(BJ) structures, with shared vibrational and spin–orbit terms. CCSD(T) is in a triple-zeta basis, with MP2's correction to quadruple zeta. A member may never have been made. The check that follows covers only the members that are marked as within it. On 36 measured main-group bond enthalpies (nearly all to H, halogens or alkyls, and none of them to Ga or In), ωB97M-V is off by a mean of 10 kJ/mol (3.1%), and passes the marks that were set beforehand."], "members": [{"member": "PH2Me (Z = H)", "note": "It's within the check.", "ωB97M-V": 304.6, "PBE0-D3(BJ)": 295.0, "r²SCAN-D4": 274.9, "ωB97M(2)": 305.2, "CCSD(T)": 294.0}, {"member": "PMe3 (Z = Me)", "note": "It's within the check.", "ωB97M-V": 313.6, "PBE0-D3(BJ)": 300.7, "r²SCAN-D4": 281.7, "ωB97M(2)": 315.4, "CCSD(T)": 305.5}, {"member": "PMeCl2 (Z = Cl)", "note": "It's within the check.", "ωB97M-V": 299.2, "PBE0-D3(BJ)": 286.6, "r²SCAN-D4": 268.0, "ωB97M(2)": 301.1, "CCSD(T)": 291.7}], "agreement": {"margin": 4.0, "all methods": {"on_each_member's_sign": {"agree": 3, "disagree": 0}, "on_each_pair's_order": {"agree": 2, "disagree": 0, "too_close_to_tell": 1}}, "PBE0-D3(BJ) against ωB97M-V": {"on_each_member's_sign": {"agree": 3, "disagree": 0}, "on_each_pair's_order": {"agree": 3, "disagree": 0}, "mean_difference": -11.7, "mean_absolute_difference_as_percent_of_the_mean_size": 3.8, "mean_absolute_difference_in_changes_between_members_as_percent_of_their_mean_size": 22.9}, "r²SCAN-D4 against ωB97M-V": {"on_each_member's_sign": {"agree": 3, "disagree": 0}, "on_each_pair's_order": {"agree": 3, "disagree": 0}, "mean_difference": -30.9, "mean_absolute_difference_as_percent_of_the_mean_size": 10.1, "mean_absolute_difference_in_changes_between_members_as_percent_of_their_mean_size": 15.3}, "ωB97M(2) against ωB97M-V": {"on_each_member's_sign": {"agree": 3, "disagree": 0}, "on_each_pair's_order": {"agree": 3, "disagree": 0}, "mean_difference": 1.43, "mean_absolute_difference_as_percent_of_the_mean_size": 0.5, "mean_absolute_difference_in_changes_between_members_as_percent_of_their_mean_size": 9.0}, "CCSD(T) against ωB97M-V": {"on_each_member's_sign": {"agree": 3, "disagree": 0}, "on_each_pair's_order": {"agree": 2, "disagree": 0, "too_close_to_tell": 1}, "mean_difference": -8.73, "mean_absolute_difference_as_percent_of_the_mean_size": 2.9, "mean_absolute_difference_in_changes_between_members_as_percent_of_their_mean_size": 21.5}}}, {"quantity": "the length of the bond that breaks, in Å", "methods_and_checks": ["Relaxed in PBE0-D3(BJ), in the DFT code. On 33 measured gas-phase bond lengths, PBE0-D3(BJ) is off by a mean of 0.009 Å (0.5%), and passes the marks that were set beforehand."], "members": [{"member": "PH2Me (Z = H)", "PBE0-D3(BJ)": 1.85}, {"member": "PMe3 (Z = Me)", "PBE0-D3(BJ)": 1.839}, {"member": "PMeCl2 (Z = Cl)", "PBE0-D3(BJ)": 1.824}]}]}